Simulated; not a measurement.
{"material": "amorphous SiO₂/largely crystalline HfO₂ with an oxide layer of 50% Ag and 50% Tl", "family": "dipole layers between amorphous silica and largely crystalline hafnia", "design": {"dopant": "Ag", "codopant": "Tl", "share": 50}, "added_cations_1e14_per_cm2": {"Ag": 3.63, "Tl": 3.63}, "method": "Learned potentials made this structure. NEP89 quenched the two films, and PET-MAD relaxed them, and then, with every mass set to 25 u, melted the middle of the stack at 5000 K, held it at 3200 K for 4.5 ps, cooled it to 1400 K in 9 ps and then to 100 K, and relaxed it. r²SCAN at 500 eV (PAW, Γ point, dipole correction) then relaxed it for up to 12 steps, towards 0.12 eV/Å. Atoms tagged 0 stayed where the potentials put them, and those tagged 2 moved as one body. The undoped stacks' and crystalline oxides' values were calculated beforehand in the DFT code, with the same PAW files. A threshold shift is the vacuum step of a blank, which is the same stack with a layer of HfO₂, less this stack's.", "check_against_measurements": "This method missed its check: for six elements, differences between mean shifts were 0.32 V off, where 0.25 was allowed and predicting no change gives 0.44. That supports a large change's direction, and not its size. The other quantities are unchecked. No measured shift was compared for Ag. No measured shift was compared for Tl.", "limits": "There is no silicon channel, gate metal or fixed charge, and the layer was put at the interface by hand. The potentials have no explicit long-range electrostatics. PET-MAD's energies favour large dipoles more than r²SCAN's do, so it probably exaggerates differences between layers. The slab's free faces can set its gap. The melt's height is fixed by an assumed volume for each oxide, which the added thickness mostly repeats.", "note": "This is one small glass. Its step scatters from glass to glass by 0.6 to 1.2 V, depending on the layer, so only the mean of many is a prediction. A state's shares are as the DFT code divides it among the atoms, and another division would give other shares.", "zero_of_the_shifts": "The blank only adds HfO₂ to HfO₂, which should shift nothing, yet its vacuum step lies 0.26 ± 0.05 V from that of the stack with no layer, for an unknown cause. So the zero of these shifts is unsure by about that much, and those from the blank were mostly more negative than the measured ones.", "threshold_shift_of_all_cells_V": {"mean": -0.949, "standard_error": 0.081, "cells": 123, "mean_from_the_stack_with_no_layer": -0.672}, "r2SCAN": {"vacuum_step_hafnia_less_silica_eV": -2.019, "slab_gap_eV": 2.599, "highest_filled_state_shares": {"Si": 0.02, "O": 0.41, "Hf": 0.01, "Ag": 0.47, "Tl": 0.09}, "lowest_empty_state_shares": {"Si": 0.01, "O": 0.36, "Hf": 0.07, "Ag": 0.45, "Tl": 0.11}, "threshold_shift_V": 0.167, "largest_force_left_eV_per_angstrom": 0.122, "dopants": {"Ag": {"effective_coordination_number": 2.32, "oxygen_bond_angstrom": 2.216, "share_of_its_oxygens_on_Si": 0.57, "share_of_its_oxygens_on_Hf": 0.57}, "Tl": {"effective_coordination_number": 4.44, "oxygen_bond_angstrom": 2.675, "share_of_its_oxygens_on_Si": 0.41, "share_of_its_oxygens_on_Hf": 0.71}}, "Si_O_Si_bridges": 44, "oxygens_on_one_Si": 8, "O_O_bonds": 0}, "structure_from_the_learned_potentials": {"cell_angstrom": [10.5, 10.5, 29.0], "elements": "Si Si Si O O O O O Si O O O O O O O O O Si O Si O O O Si O O O O O Si O Si O O Si Si O Si Si Si O O O Si O O O Si O O Si O Si Si O O O O O O O O Si O O O Si Si O Si Si Hf O O Hf Hf O Hf O O O O O O Hf O Hf O Hf Hf O O Hf Hf O O O O Hf O O Hf O O O O Hf Hf Hf O Hf O O O O O Hf O O O O O Hf O Hf Hf O Hf O O O Hf O Hf O O O O O Hf O O O O Ag Ag O Ag O Tl Tl Tl Ag O Tl", "tags": "101000110010010110110100101010110101100011110110011011010001100101011000122122212221121222221212122211121121112211112121112121221111222221211121111111111111", "positions_angstrom": [[6.283, 9.354, 10.673], [5.356, 6.507, 5.947], [5.48, 1.627, 9.284], [4.18, 5.397, 5.786], [1.628, 4.806, 5.714], [1.114, 8.47, 7.881], [4.604, 2.378, 10.416], [2.916, 3.545, 11.912], [8.049, 5.33, 6.158], [6.78, 2.412, 8.611], [5.79, 3.139, 16.224], [6.089, 2.103, 6.095], [2.906, 4.525, 8.01], [1.994, 1.726, 10.102], [0.042, 10.028, 6.082], [8.123, 1.036, 12.587], [4.942, 5.098, 12.973], [6.75, 5.894, 5.353], [2.94, 5.595, 9.237], [5.82, 9.079, 12.182], [1.043, 8.726, 6.288], [5.675, 8.127, 9.754], [2.514, 9.02, 5.729], [9.442, 9.755, 8.415], [0.461, 1.759, 9.598], [4.476, 9.098, 7.633], [1.775, 9.087, 13.034], [7.927, 3.803, 6.667], [7.915, 9.549, 10.747], [8.487, 1.21, 6.864], [9.603, 4.112, 10.813], [9.878, 0.935, 10.535], [0.017, 8.71, 9.038], [0.123, 4.732, 11.914], [3.513, 2.834, 6.073], [8.902, 0.073, 11.522], [8.56, 2.515, 13.173], [0.571, 7.324, 5.628], [4.574, 1.642, 6.446], [4.758, 7.742, 8.467], [3.175, 2.096, 11.195], [8.574, 3.352, 11.775], [5.857, 0.232, 9.963], [3.166, 1.018, 12.364], [0.358, 5.767, 6.067], [10.438, 3.264, 9.743], [0.854, 9.158, 10.363], [5.62, 6.753, 7.529], [9.351, 6.058, 8.593], [1.539, 5.788, 10.041], [8.836, 5.135, 9.824], [4.083, 9.208, 6.052], [4.072, 5.284, 10.372], [1.136, 5.94, 11.618], [9.804, 0.37, 7.286], [9.657, 7.418, 9.378], [4.896, 7.964, 5.328], [0.142, 5.61, 7.688], [4.504, 1.344, 8.051], [7.311, 3.166, 13.993], [2.521, 5.967, 12.46], [0.369, 1.413, 7.991], [4.37, 0.25, 5.628], [3.741, 4.953, 11.947], [9.456, 5.36, 5.332], [0.266, 7.232, 11.988], [3.315, 7.041, 8.633], [0.63, 8.809, 11.954], [7.126, 3.727, 15.507], [8.207, 6.273, 7.479], [3.06, 4.377, 6.387], [7.349, 2.369, 7.075], [8.193, 9.628, 16.27], [9.896, 5.172, 23.616], [6.4, 7.979, 23.672], [8.418, 10.272, 19.518], [1.15, 9.13, 23.241], [9.898, 10.422, 23.617], [8.147, 3.88, 23.245], [2.318, 3.767, 18.688], [1.148, 7.66, 21.85], [1.146, 5.136, 21.658], [2.897, 5.173, 23.612], [0.943, 6.296, 17.854], [8.598, 0.818, 17.8], [2.898, 1.297, 22.142], [9.838, 9.644, 12.455], [8.15, 9.129, 23.245], [6.395, 2.73, 23.672], [6.397, 1.293, 22.147], [1.147, 3.88, 23.24], [8.146, 2.409, 21.859], [9.864, 2.489, 14.144], [2.899, 6.546, 22.142], [8.391, 4.746, 19.555], [4.656, 10.386, 21.659], [10.165, 8.999, 19.377], [2.899, 7.983, 23.667], [4.653, 5.137, 21.66], [4.648, 3.88, 23.242], [2.88, 6.337, 20.034], [4.482, 1.336, 17.896], [1.227, 10.243, 19.589], [8.149, 7.659, 21.856], [9.675, 0.192, 15.412], [2.952, 9.147, 19.399], [8.147, 5.133, 21.662], [4.566, 7.281, 19.296], [9.805, 7.435, 18.15], [10.019, 1.836, 16.284], [4.65, 7.661, 21.854], [9.896, 1.294, 22.145], [7.966, 8.67, 18.099], [10.086, 3.876, 19.264], [6.662, 0.412, 16.209], [6.238, 6.424, 20.017], [8.147, 10.384, 21.662], [2.538, 2.085, 17.816], [6.397, 5.17, 23.619], [9.857, 8.205, 16.355], [4.941, 6.574, 17.483], [5.488, 8.955, 18.89], [1.146, 10.386, 21.658], [6.633, 1.843, 17.598], [9.901, 7.982, 23.668], [4.546, 0.02, 19.498], [4.652, 9.13, 23.243], [1.146, 2.409, 21.851], [1.152, 5.163, 19.513], [1.439, 2.642, 16.155], [6.525, 0.825, 19.738], [9.904, 6.352, 20.048], [6.399, 6.544, 22.146], [4.648, 2.411, 21.853], [9.897, 6.545, 22.144], [6.398, 10.42, 23.621], [2.899, 10.423, 23.611], [7.188, 3.37, 18.903], [2.896, 2.732, 23.666], [7.041, 8.164, 15.515], [6.806, 6.823, 16.88], [2.783, 1.215, 19.928], [9.898, 2.732, 23.67], [9.938, 0.924, 20.111], [1.027, 0.79, 17.85], [0.759, 8.612, 14.86], [1.277, 1.479, 13.412], [8.34, 5.988, 17.928], [3.79, 8.956, 12.58], [6.998, 5.339, 15.539], [5.35, 0.735, 13.863], [4.808, 4.05, 19.484], [3.984, 4.971, 15.173], [1.264, 4.822, 16.318], [8.304, 3.006, 16.41], [6.992, 6.681, 12.835]]}, "structure_after_r2SCAN": {"cell_angstrom": [10.5, 10.5, 29.0], "elements": "Si Si Si O O O O O Si O O O O O O O O O Si O Si O O O Si O O O O O Si O Si O O Si Si O Si Si Si O O O Si O O O Si O O Si O Si Si O O O O O O O O Si O O O Si Si O Si Si Hf O O Hf Hf O Hf O O O O O O Hf O Hf O Hf Hf O O Hf Hf O O O O Hf O O Hf O O O O Hf Hf Hf O Hf O O O O O Hf O O O O O Hf O Hf Hf O Hf O O O Hf O Hf O O O O O Hf O O O O Ag Ag O Ag O Tl Tl Tl Ag O Tl", "tags": "101000110010010110110100101010110101100011110110011011010001100101011000122122212221121222221212122211121121112211112121112121221111222221211121111111111111", "positions_angstrom": [[6.325, 9.308, 10.645], [5.356, 6.507, 5.947], [5.496, 1.599, 9.281], [4.18, 5.397, 5.786], [1.628, 4.806, 5.714], [1.114, 8.47, 7.881], [4.616, 2.334, 10.422], [2.87, 3.494, 11.867], [8.049, 5.33, 6.158], [6.78, 2.412, 8.611], [5.575, 2.553, 16.018], [6.089, 2.103, 6.095], [2.906, 4.525, 8.01], [2.012, 1.669, 10.056], [0.042, 10.028, 6.082], [8.039, 0.962, 12.447], [4.898, 5.01, 12.955], [6.75, 5.894, 5.353], [2.93, 5.595, 9.23], [5.866, 9.019, 12.152], [1.043, 8.726, 6.288], [5.684, 8.101, 9.74], [2.514, 9.02, 5.729], [9.442, 9.755, 8.415], [0.475, 1.746, 9.589], [4.476, 9.098, 7.633], [1.813, 9.073, 13.004], [7.927, 3.803, 6.667], [7.959, 9.461, 10.682], [8.487, 1.21, 6.864], [9.604, 4.099, 10.808], [9.882, 0.921, 10.503], [0.017, 8.71, 9.038], [0.09, 4.743, 11.924], [3.513, 2.834, 6.073], [8.909, 0.019, 11.449], [8.452, 2.417, 13.073], [0.571, 7.324, 5.628], [4.574, 1.642, 6.446], [4.758, 7.742, 8.467], [3.168, 2.052, 11.156], [8.558, 3.324, 11.738], [5.909, 0.206, 9.951], [3.154, 0.954, 12.305], [0.358, 5.767, 6.067], [10.491, 3.256, 9.78], [0.877, 9.152, 10.349], [5.62, 6.753, 7.529], [9.351, 6.058, 8.593], [1.524, 5.791, 10.029], [8.842, 5.107, 9.804], [4.083, 9.208, 6.052], [4.051, 5.258, 10.365], [1.12, 5.933, 11.602], [9.804, 0.37, 7.286], [9.663, 7.413, 9.382], [4.896, 7.964, 5.328], [0.142, 5.61, 7.688], [4.504, 1.344, 8.051], [7.167, 3.012, 13.867], [2.499, 5.921, 12.448], [0.369, 1.413, 7.991], [4.37, 0.25, 5.628], [3.701, 4.897, 11.923], [9.456, 5.36, 5.332], [0.27, 7.235, 11.982], [3.315, 7.041, 8.633], [0.655, 8.805, 11.933], [6.874, 3.352, 15.428], [8.207, 6.273, 7.479], [3.06, 4.377, 6.387], [7.349, 2.369, 7.075], [8.097, 9.104, 15.971], [9.756, 4.394, 23.275], [6.26, 7.201, 23.33], [8.326, 9.608, 19.195], [1.01, 8.352, 22.899], [9.758, 9.644, 23.276], [8.007, 3.102, 22.904], [2.049, 2.903, 18.511], [1.008, 6.882, 21.509], [1.006, 4.358, 21.317], [2.757, 4.394, 23.271], [0.749, 5.548, 17.499], [8.458, 0.237, 17.517], [2.758, 0.518, 21.801], [9.866, 9.65, 12.415], [8.01, 8.351, 22.904], [6.255, 1.952, 23.331], [6.257, 0.515, 21.806], [1.007, 3.102, 22.899], [8.006, 1.631, 21.517], [9.719, 2.316, 14.092], [2.759, 5.768, 21.801], [8.168, 4.113, 19.175], [4.516, 9.608, 21.318], [10.036, 8.254, 19.099], [2.759, 7.204, 23.326], [4.513, 4.358, 21.319], [4.508, 3.102, 22.901], [2.661, 5.554, 19.699], [4.371, 0.603, 17.591], [1.126, 9.451, 19.266], [8.009, 6.881, 21.515], [9.462, -0.191, 15.103], [2.88, 8.322, 19.15], [8.007, 4.355, 21.321], [4.263, 6.598, 19.019], [9.676, 6.751, 17.79], [9.787, 1.41, 16.051], [4.51, 6.882, 21.513], [9.756, 0.516, 21.804], [7.849, 8.089, 17.817], [9.814, 3.19, 18.738], [6.548, -0.151, 15.892], [6.07, 5.753, 19.626], [8.007, 9.606, 21.321], [2.404, 1.321, 17.514], [6.257, 4.392, 23.278], [9.8, 7.74, 16.104], [4.559, 5.924, 17.221], [5.334, 8.178, 18.31], [1.006, 9.607, 21.317], [6.462, 1.221, 17.311], [9.761, 7.204, 23.327], [4.468, -0.754, 19.123], [4.512, 8.352, 22.902], [1.006, 1.631, 21.51], [0.927, 4.4, 19.149], [1.266, 1.976, 15.954], [6.383, 0.034, 19.44], [9.745, 5.613, 19.717], [6.259, 5.766, 21.805], [4.508, 1.633, 21.512], [9.757, 5.767, 21.803], [6.258, 9.642, 23.28], [2.759, 9.645, 23.27], [6.952, 2.664, 18.742], [2.756, 1.954, 23.325], [6.877, 7.613, 15.375], [6.489, 6.523, 16.929], [2.702, 0.387, 19.608], [9.758, 1.954, 23.328], [9.876, 0.199, 19.772], [0.996, -0.053, 17.54], [0.804, 8.371, 14.78], [1.302, 1.294, 13.444], [8.115, 5.447, 17.626], [3.814, 8.846, 12.47], [6.565, 4.912, 15.601], [5.325, 0.663, 13.648], [4.596, 3.422, 19.052], [3.908, 4.554, 15.083], [1.232, 4.25, 15.755], [8.054, 2.55, 16.263], [6.96, 6.452, 12.865]]}, "run_times": ["melt and quench of 2 cells with the learned potential PET-MAD, 64 runs (156 atoms): 1,989 to 6,281 s each on 4 vCPUs (AMD EPYC, Intel Xeon).", "r²SCAN relaxation, 124 runs (156 atoms): 122 to 889 s each on 16 vCPUs (AMD EPYC, Intel Xeon).", "HSE06 single point, 4 runs (156 atoms): 450 to 810 s each on 16 vCPUs (AMD EPYC, Intel Xeon)."]}